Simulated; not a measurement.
{"formula": "BiRu2O7", "space_group": "I2_12_12_1", "property": "electric field gradients and quadrupole couplings", "method": {"name": "r²SCAN", "program": "dft", "known_error": "In our tests on 74 crystals, none a known magnet or with a U, 83 quadrupole couplings lay typically 10% from the measured ones, but small ones can be far off, and in four salts with nearly degenerate d orbitals Fe's Mössbauer splittings were mostly 1.6 to 3 times too large."}, "notes": ["The gradients are for atoms at rest. Vzz is the tensor's principal value of largest size. A coupling is the size of eQVzz/h, for the isotope's tabulated quadrupole moment Q (Stone, IAEA, INDC(NDS)-0833, 2021, and for Bi arXiv:2503.19488). A site's number counts its element's sites in the structure's order. The gradients are calculated with harder PAW data than usual, which can change the gradients at elements other than Bi by about a tenth.", "Spin–orbit coupling is left out, which can move the gradients at and beside Bi. In our tests it moved some heavy elements' by next to nothing, and Bi's in Bi₂Se₃ by over half.", "The gradients are those of the magnetic state, whose order, uneven filling of the orbitals or slight distortion can give a site a gradient or an asymmetry that the structure's symmetry forbids. Where it makes a site's atoms differ, the largest is given. An NQR line leaves out the hyperfine field of that order, which would split it.", "The remaining notes are on the crystal's structure and ground state.", "Without a U, r²SCAN can turn an insulating oxide or halide with moments into a metal.", "The magnetic orders were compared without spin–orbit coupling, which is strong on Ru, and can change which is lowest.", "r²SCAN can give a metal moments that are too large, or that the real one lacks, and can choose the wrong order."], "caution": "Some of these results are doubtful; see the notes after them.", "values": {"sites": {"Bi": {"Vzz_1e21_V_per_m2": -48.3, "asymmetry": 0.66, "Vzz_axis": "towards a neighbouring O", "isotope": "209Bi", "quadrupole_coupling_size_MHz": 493, "highest_NQR_line_MHz": 79.2}, "Ru1": {"Vzz_1e21_V_per_m2": 5.19, "asymmetry": 0.09, "isotope": "101Ru", "quadrupole_coupling_size_MHz": 57.7, "highest_NQR_line_MHz": 17.3}, "Ru2": {"Vzz_1e21_V_per_m2": -9.69, "asymmetry": 0.15, "isotope": "101Ru", "quadrupole_coupling_size_MHz": 108, "highest_NQR_line_MHz": 32.2}, "O1": {"Vzz_1e21_V_per_m2": 5.93, "asymmetry": 0.03, "isotope": "17O", "quadrupole_coupling_size_MHz": 3.67, "highest_NQR_line_MHz": 1.1}, "O2": {"Vzz_1e21_V_per_m2": 6.28, "asymmetry": 0.06, "isotope": "17O", "quadrupole_coupling_size_MHz": 3.89, "highest_NQR_line_MHz": 1.17}, "O3": {"Vzz_1e21_V_per_m2": 17.9, "asymmetry": 0.31, "isotope": "17O", "quadrupole_coupling_size_MHz": 11.1, "highest_NQR_line_MHz": 3.27}, "O4": {"Vzz_1e21_V_per_m2": -6.72, "asymmetry": 0.82, "isotope": "17O", "quadrupole_coupling_size_MHz": 4.16, "highest_NQR_line_MHz": 1.13}, "O5": {"Vzz_1e21_V_per_m2": -10.2, "asymmetry": 0.23, "isotope": "17O", "quadrupole_coupling_size_MHz": 6.34, "highest_NQR_line_MHz": 1.88}}}, "structure": {"cell": {"a": 7.161, "b": 7.246, "c": 10.181}, "sites": [["Bi", "4b", 0.25, 0.199, 0], ["Ru", "4a", 0.9912, 0, 0.25], ["Ru", "4b", 0.25, 0.7401, 0], ["O", "4c", 0, 0.25, 0.1755], ["O", "4c", 0, 0.25, 0.5532], ["O", "4c", 0, 0.25, 0.8996], ["O", "8d", 0.1907, 0.4376, 0.3728], ["O", "8d", 0.1929, 0.0477, 0.3785]], "relaxed_in": "r²SCAN", "starting_structure": "a calculated one from the Materials Project"}, "ground_state": {"method": "r²SCAN", "program": "dft", "energy_above_hull_meV_per_atom": 94, "magnetic_order": "antiferromagnetic"}, "notes_on_the_results": {"notes": ["By Löwdin's projections, Bi's p orbital along the axis of Vzz holds 0.54 electrons, and the two across it 0.53 each on average. These counts move charge from anions to cations, so they compare only between sites with like neighbours, and to about 0.03 electron. In our tests an imbalance of under 0.2 electron followed the gradient poorly.", "At Ru1, Ru2, O1, O2, O3, O4 and O5, a coarser mesh of k-points may change the gradient by up to a quarter, or by 0.04 × 10²¹ V/m² where it is small.", "Where the asymmetry is near 1, Vzz's sign and axis say little."]}, "run_times": {"this_property": ["r²SCAN single point with electric field gradients, 2 runs (40 atoms, spin-polarised, 800 eV cutoff): 5.4 min (96 k-points) and 11 min (200 k-points) on 16 vCPUs (AMD EPYC).", "r²SCAN single point (40 atoms, 200 k-points, spin-polarised): 5.3 min on 16 vCPUs (AMD EPYC).", "Together these used 5.8 vCPU-hours."]}}